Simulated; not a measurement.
{"material": "amorphous SiO₂/largely crystalline HfO₂ with an oxide layer of 50% Ce and 50% Dy", "family": "dipole layers between amorphous silica and largely crystalline hafnia", "design": {"dopant": "Ce", "codopant": "Dy", "share": 50}, "added_cations_1e14_per_cm2": {"Ce": 3.63, "Dy": 3.63}, "method": "Learned potentials made this structure. NEP89 quenched the two films, and PET-MAD relaxed them, and then, with every mass set to 25 u, melted the middle of the stack at 5000 K, held it at 3200 K for 4.5 ps, cooled it to 1400 K in 9 ps and then to 100 K, and relaxed it. r²SCAN in our DFT code at 500 eV (PAW, Γ point, dipole correction) then relaxed it for up to 12 steps, towards 0.12 eV/Å. Atoms tagged 0 stayed where the potentials put them, and those tagged 2 moved as one body. The undoped stacks' and crystalline oxides' values were calculated beforehand in our DFT code, with the same PAW files. A threshold shift is the vacuum step of a blank, which is the same stack with a layer of HfO₂, less this stack's. The learned potential is poor for open 4f shells, so it melted Y in place of Dy, and only the DFT relaxation tells the two apart. There Dy is trivalent, with its 4f electrons held in the core, so their levels are left out of the gap.", "check_against_measurements": "This method missed its check: for six elements, differences between mean shifts were 0.32 V off, where 0.25 was allowed and predicting no change gives 0.44. That supports a large change's direction, and not its size. The other quantities are unchecked. No measured shift was compared for Ce. Measured with Dy alone, in other stacks: about −0.25 V from a 1 nm cap, of which an unknown share reached the interface (Van Elshocht et al., Journal of Vacuum Science and Technology B 27, 209, 2009).", "limits": "There is no silicon channel, gate metal or fixed charge, and the layer was put at the interface by hand. The potentials have no explicit long-range electrostatics. PET-MAD's energies favour large dipoles more than r²SCAN's do, so it probably exaggerates differences between layers. The slab's free faces can set its gap. The melt's height is fixed by an assumed volume for each oxide, which the added thickness mostly repeats.", "note": "This is one small glass. Its step scatters from glass to glass by 0.6 to 1.2 V, depending on the layer, so only the mean of many is a prediction. A state's shares are as our DFT code divides it among the atoms, and another division would give other shares.", "caution": "Some of these results are doubtful; see the notes after them.", "zero_of_the_shifts": "The blank only adds HfO₂ to HfO₂, which should shift nothing, yet its vacuum step lies 0.26 ± 0.05 V from that of the stack with no layer, for an unknown cause. So the zero of these shifts is unsure by about that much, and those from the blank were mostly more negative than the measured ones.", "threshold_shift_of_all_cells_V": {"mean": -0.493, "standard_error": 0.064, "cells": 121, "mean_from_the_stack_with_no_layer": -0.224}, "r2SCAN": {"vacuum_step_hafnia_less_silica_eV": -1.563, "slab_gap_eV": 1.092, "highest_filled_state_shares": {"O": 0.94, "Si": 0.0, "Hf": 0.05, "Dy": 0.01, "Ce": 0.0}, "lowest_empty_state_shares": {"O": 0.03, "Si": 0.0, "Hf": 0.0, "Dy": 0.0, "Ce": 0.96}, "threshold_shift_V": 0.019, "largest_force_left_eV_per_angstrom": 0.07, "dopants": {"Ce": {"effective_coordination_number": 3.53, "oxygen_bond_angstrom": 2.13, "share_of_its_oxygens_on_Si": 0.5, "share_of_its_oxygens_on_Hf": 0.44}, "Dy": {"effective_coordination_number": 5.5, "oxygen_bond_angstrom": 2.309, "share_of_its_oxygens_on_Si": 0.43, "share_of_its_oxygens_on_Hf": 0.62}}, "Si_O_Si_bridges": 40, "oxygens_on_one_Si": 16, "O_O_bonds": 0}, "structure_from_the_learned_potentials": {"cell_angstrom": [10.5, 10.5, 29.0], "elements": "O Si Si Si O O O Si O O O O O O O Si O O Si Si O O Si O O Si O O Si O Si O Si O Si O O O Si O O O O O Si Si O O O Si O O O O Si O O Si O O O O O Si O Si O Si Si Si O O O O O Hf O Hf O O Hf Hf Hf Hf Hf O O O Hf O O O O Hf O Hf O O O O O O O O O O O O O Hf O Hf Hf O Hf Hf O O O O Hf Hf O O O Hf O O Hf O Hf Hf Hf O O O Hf O O O O Hf O O O O O Dy Dy O O Dy O O Ce Ce O O Ce O O O Dy O O Ce", "tags": "1110101001101010110001001000111010000111111011110110101010000101001110101111211111112121212222212212122212221221222111112111222111222211221221211111111111111111111111", "positions_angstrom": [[0.286, 8.186, 13.231], [7.847, 2.617, 14.183], [4.511, 10.127, 12.033], [6.634, 8.382, 7.288], [5.3, 4.592, 10.953], [3.826, 2.789, 8.603], [9.97, 0.306, 14.252], [9.465, 2.589, 8.056], [0.504, 2.255, 7.592], [8.592, 3.971, 13.488], [1.648, 7.842, 9.843], [0.215, 10.23, 7.549], [8.471, 9.258, 12.624], [9.564, 5.928, 5.868], [4.491, 9.717, 13.585], [0.152, 10.073, 5.914], [2.455, 4.257, 10.768], [7.811, 4.969, 11.117], [8.408, 1.641, 5.619], [4.251, 2.934, 7.063], [5.741, 6.997, 7.29], [4.021, 0.427, 15.902], [5.97, 5.375, 7.211], [7.142, 5.053, 6.147], [6.483, 5.439, 13.464], [5.689, 0.572, 5.881], [8.088, 7.968, 6.745], [10.138, 7.206, 8.179], [10.45, 1.769, 10.664], [0.274, 5.581, 10.287], [6.491, 5.347, 10.202], [8.391, 1.663, 7.254], [3.002, 8.066, 10.737], [6.766, 9.087, 8.73], [2.854, 0.858, 5.927], [1.548, 0.157, 5.255], [4.211, 0.313, 5.211], [1.192, 1.112, 9.791], [0.203, 7.112, 9.709], [3.117, 7.061, 11.976], [6.514, 6.969, 10.26], [3.455, 3.877, 17.792], [1.082, 5.078, 12.898], [4.683, 4.481, 6.764], [9.467, 8.008, 12.31], [5.827, 8.414, 9.961], [5.77, 9.425, 11.218], [9.308, 2.242, 9.619], [3.076, 2.492, 6.002], [1.429, 1.323, 17.536], [7.169, 10.152, 15.309], [6.43, 4.784, 8.647], [9.668, 7.874, 10.717], [9.149, 4.119, 7.659], [7.906, 5.253, 12.707], [2.651, 0.53, 7.537], [4.57, 1.215, 11.771], [9.586, 7.378, 6.645], [9.504, 0.503, 5.22], [8.792, 3.213, 5.22], [6.974, 1.133, 5.03], [4.254, 8.064, 9.651], [6.045, 9.573, 6.375], [5.584, 4.505, 14.457], [5.433, 1.809, 6.918], [8.686, 4.574, 6.165], [9.954, 0.626, 11.66], [9.009, 0.257, 12.946], [1.02, 4.605, 11.358], [1.196, 0.878, 8.171], [7.887, 1.423, 13.071], [10.424, 8.464, 5.748], [8.567, 2.116, 20.296], [0.277, 6.615, 17.585], [10.471, 1.356, 18.285], [10.068, 6.985, 19.526], [10.166, 1.311, 22.155], [3.23, 3.529, 19.785], [4.906, 7.785, 20.334], [8.925, 5.234, 19.944], [6.587, 1.551, 19.375], [10.042, 3.459, 19.718], [1.488, 8.4, 17.349], [6.252, 6.69, 16.646], [6.666, 5.09, 23.543], [1.42, 0.095, 20.512], [4.917, 9.042, 23.908], [4.566, 5.168, 19.998], [4.918, 7.674, 22.437], [2.841, 6.661, 17.631], [3.162, 3.84, 21.957], [6.666, 6.558, 22.149], [10.169, 3.84, 21.96], [10.166, 5.089, 23.546], [3.164, 1.311, 22.152], [6.53, 8.743, 19.353], [4.913, 3.793, 23.908], [1.419, 9.039, 23.909], [5.367, 10.384, 19.78], [10.165, 6.559, 22.153], [6.659, 6.586, 18.659], [1.418, 3.792, 23.92], [1.415, 0.982, 23.97], [8.416, 0.985, 23.969], [4.808, 2.33, 20.341], [8.412, 6.237, 23.967], [6.673, 3.838, 21.96], [4.917, 0.983, 23.962], [1.363, 2.771, 20.362], [4.916, 2.424, 22.436], [6.673, 9.087, 21.954], [5.365, 9.488, 15.441], [1.415, 7.674, 22.434], [1.415, 6.236, 23.967], [8.417, 7.676, 22.435], [1.641, 4.872, 17.378], [2.916, 8.885, 18.759], [10.447, 4.028, 17.934], [10.419, 8.83, 18.665], [1.208, 5.153, 15.411], [10.166, 10.336, 23.54], [3.22, 10.371, 20.006], [7.821, 10.403, 18.841], [5.035, 7.485, 15.248], [3.168, 6.56, 22.153], [6.668, 10.339, 23.539], [10.168, 9.088, 21.953], [8.405, 7.959, 20.267], [6.683, 5.112, 19.998], [5.98, 8.676, 17.397], [1.415, 2.427, 22.444], [8.418, 2.428, 22.442], [3.165, 10.335, 23.539], [8.421, 3.794, 23.918], [8.05, 6.632, 15.915], [1.906, 5.117, 19.507], [3.165, 5.088, 23.544], [6.67, 1.31, 22.149], [8.8, 2.321, 15.437], [4.918, 6.236, 23.97], [8.419, 9.042, 23.91], [3.219, 6.79, 19.597], [3.165, 9.087, 21.952], [1.373, 7.403, 20.371], [8.8, 6.609, 12.949], [4.03, 4.461, 14.087], [0.296, 3.101, 11.533], [1.504, 9.921, 14.338], [2.832, 6.329, 13.949], [1.663, 2.575, 16.479], [1.806, 1.674, 13.811], [9.866, 10.437, 20.036], [10.011, 8.773, 16.029], [3.071, 9.586, 11.397], [0.644, 3.088, 14.372], [9.997, 6.914, 15.278], [5.692, 4.828, 16.049], [2.806, 1.362, 18.493], [4.395, 2.347, 16.489], [5.989, 1.592, 17.486], [1.4, 10.433, 16.642], [6.263, 2.977, 14.413], [8.863, 0.191, 16.409], [6.819, 3.561, 18.976], [1.94, 7.972, 15.353], [4.035, 2.942, 10.669]]}, "structure_after_r2SCAN": {"cell_angstrom": [10.5, 10.5, 29.0], "elements": "O Si Si Si O O O Si O O O O O O O Si O O Si Si O O Si O O Si O O Si O Si O Si O Si O O O Si O O O O O Si Si O O O Si O O O O Si O O Si O O O O O Si O Si O Si Si Si O O O O O Hf O Hf O O Hf Hf Hf Hf Hf O O O Hf O O O O Hf O Hf O O O O O O O O O O O O O Hf O Hf Hf O Hf Hf O O O O Hf Hf O O O Hf O O Hf O Hf Hf Hf O O O Hf O O O O Hf O O O O O Dy Dy O O Dy O O Ce Ce O O Ce O O O Dy O O Ce", "tags": "1110101001101010110001001000111010000111111011110110101010000101001110101111211111112121212222212212122212221221222111112111222111222211221221211111111111111111111111", "positions_angstrom": [[0.378, 8.364, 13.078], [7.963, 2.779, 14.06], [4.45, 10.149, 11.923], [6.634, 8.382, 7.288], [5.35, 4.542, 10.971], [3.826, 2.789, 8.603], [10.102, 0.467, 14.183], [9.465, 2.589, 8.056], [0.504, 2.255, 7.592], [8.726, 4.154, 13.419], [1.678, 7.852, 9.738], [0.215, 10.23, 7.549], [8.528, 9.403, 12.586], [9.564, 5.928, 5.868], [4.216, 9.753, 13.473], [0.152, 10.073, 5.914], [2.466, 4.423, 10.477], [7.877, 5.003, 11.029], [8.408, 1.641, 5.619], [4.251, 2.934, 7.063], [5.741, 6.997, 7.29], [4.085, 0.582, 15.683], [5.97, 5.375, 7.211], [7.142, 5.053, 6.147], [6.584, 5.61, 13.315], [5.689, 0.572, 5.881], [8.088, 7.968, 6.745], [10.138, 7.206, 8.179], [10.523, 1.826, 10.623], [0.196, 5.698, 10.318], [6.499, 5.338, 10.191], [8.391, 1.663, 7.254], [3.023, 8.12, 10.603], [6.766, 9.087, 8.73], [2.854, 0.858, 5.927], [1.548, 0.157, 5.255], [4.211, 0.313, 5.211], [1.259, 1.158, 9.773], [0.207, 7.196, 9.676], [3.194, 7.161, 11.867], [6.481, 6.959, 10.267], [3.515, 4.068, 17.512], [1.257, 5.117, 12.769], [4.683, 4.481, 6.764], [9.536, 8.185, 12.196], [5.826, 8.408, 9.936], [5.732, 9.372, 11.238], [9.328, 2.248, 9.622], [3.076, 2.492, 6.002], [1.502, 1.499, 17.27], [7.165, 10.339, 15.082], [6.43, 4.784, 8.647], [9.702, 8.079, 10.605], [9.149, 4.119, 7.659], [8.017, 5.395, 12.588], [2.651, 0.53, 7.537], [4.629, 1.233, 11.704], [9.586, 7.378, 6.645], [9.504, 0.503, 5.22], [8.792, 3.213, 5.22], [6.974, 1.133, 5.03], [4.273, 8.101, 9.532], [6.045, 9.573, 6.375], [5.695, 4.646, 14.279], [5.433, 1.809, 6.918], [8.686, 4.574, 6.165], [10.117, 0.673, 11.638], [9.123, 0.386, 12.899], [1.094, 4.703, 11.22], [1.196, 0.878, 8.171], [8.055, 1.608, 12.93], [10.424, 8.464, 5.748], [8.658, 2.308, 20.017], [0.386, 6.829, 17.38], [10.553, 1.538, 18.019], [10.149, 7.218, 19.295], [10.257, 1.534, 21.874], [3.327, 3.755, 19.519], [5.021, 7.993, 20.063], [9.022, 5.452, 19.68], [6.67, 1.763, 19.095], [10.12, 3.666, 19.444], [1.575, 8.63, 17.145], [6.338, 6.834, 16.414], [6.757, 5.313, 23.262], [1.511, 0.308, 20.255], [5.008, 9.265, 23.627], [4.67, 5.382, 19.715], [5.008, 7.897, 22.156], [2.96, 6.881, 17.391], [3.252, 4.062, 21.676], [6.756, 6.78, 21.868], [10.26, 4.062, 21.68], [10.256, 5.311, 23.265], [3.255, 1.533, 21.871], [6.621, 8.949, 19.087], [5.004, 4.015, 23.627], [1.509, 9.261, 23.628], [5.476, 10.59, 19.526], [10.256, 6.781, 21.872], [6.786, 6.799, 18.399], [1.509, 4.014, 23.639], [1.506, 1.204, 23.689], [8.506, 1.208, 23.688], [4.881, 2.523, 20.056], [8.503, 6.459, 23.686], [6.764, 4.06, 21.679], [5.008, 1.206, 23.681], [1.448, 2.994, 20.08], [5.007, 2.647, 22.156], [6.764, 9.31, 21.673], [5.395, 9.62, 15.259], [1.506, 7.896, 22.154], [1.506, 6.458, 23.686], [8.507, 7.898, 22.154], [1.742, 5.124, 17.168], [3.018, 9.114, 18.525], [10.557, 4.238, 17.674], [10.496, 9.057, 18.441], [1.349, 5.387, 15.201], [10.257, 10.558, 23.26], [3.312, 10.632, 19.741], [7.898, 10.61, 18.51], [5.063, 7.584, 15.0], [3.258, 6.782, 21.872], [6.759, 10.561, 23.258], [10.259, 9.31, 21.672], [8.477, 8.193, 20.0], [6.783, 5.324, 19.745], [5.991, 8.84, 17.133], [1.506, 2.649, 22.163], [8.509, 2.651, 22.161], [3.256, 10.558, 23.258], [8.512, 4.016, 23.638], [8.105, 6.812, 15.651], [2.024, 5.344, 19.267], [3.256, 5.31, 23.263], [6.76, 1.532, 21.869], [8.845, 2.457, 15.346], [5.008, 6.458, 23.689], [8.51, 9.264, 23.63], [3.325, 7.021, 19.356], [3.256, 9.31, 21.671], [1.466, 7.624, 20.096], [8.909, 6.751, 12.79], [4.128, 4.576, 13.968], [0.403, 3.184, 11.436], [1.708, 10.111, 14.088], [3.065, 6.572, 13.893], [1.731, 2.728, 16.192], [1.978, 1.888, 13.552], [9.952, 10.674, 19.786], [10.03, 8.92, 15.888], [3.045, 9.67, 11.191], [0.784, 3.288, 14.165], [10.1, 7.106, 15.081], [5.82, 4.965, 15.869], [2.877, 1.562, 18.213], [4.43, 2.541, 16.189], [6.012, 1.824, 17.238], [1.5, 10.608, 16.392], [6.368, 3.127, 14.208], [8.894, 0.346, 16.259], [6.921, 3.778, 18.726], [2.022, 8.192, 15.172], [3.971, 2.98, 10.67]]}, "notes_on_the_results": {"known_limit": "Where our DFT code holds a lanthanide's 4f shell in the core, it uses pslibrary's PAW files with an added f projector. That projector was set by agreement with VASP, so a repeat in VASP isn't wholly independent. "}, "run_times": ["melt and quench of 2 cells with the learned potential PET-MAD, 64 runs (166 atoms): 2,069 to 6,482 s each on 4 vCPUs (AMD EPYC, Intel Xeon).", "r²SCAN relaxation in our DFT code, 128 runs (166 atoms): 449 to 12,205 s each on 16 vCPUs (AMD EPYC, Intel Xeon).", "HSE06 single point in our DFT code, 3 runs (166 atoms): 586 to 864 s each on 16 vCPUs (AMD EPYC, Intel Xeon)."]}